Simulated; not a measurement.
{"formula": "La3ScIr8", "space_group": "R3m", "property": "plasma frequency and Fermi velocity", "method": {"name": "r²SCAN", "program": "The DFT code and BoltzTraP2 26.3.1", "known_error": "In our tests on 28 metals, its plasma frequencies missed the measured ones by 13% in the median and were mostly too high, most of all in the magnets Fe and FeSn, at 1.7 and 2.6 times the measured."}, "notes": ["BoltzTraP2 interpolated the bands from 290 irreducible k-points. The sums over the Fermi surface are at 300 K, without spin–orbit coupling. The plasma frequency is Drude's, unscreened. All electrons are taken to have one mean free path λ, which isn't calculated. Correlations that make electrons heavier are left out."], "caution": "The crystal's structure or ground state is in some doubt; see the notes after the results.", "structure": {"cell": {"a": 5.393, "c": 26.421}, "sites": [["La", "3a", 0, 0, 0], ["La", "3a", 0, 0, 0.1258], ["La", "3a", 0, 0, 0.5024], ["Sc", "3a", 0, 0, 0.6274], ["Ir", "3a", 0, 0, 0.3129], ["Ir", "3a", 0, 0, 0.8132], ["Ir", "9b", 0.1659, 0.8341, 0.8989], ["Ir", "9b", 0.1679, 0.8321, 0.3944]], "relaxed_in": "r²SCAN", "starting_structure": "a calculated one from the Alexandria database"}, "values": {"plasma_frequency_eV": 2.23, "rms_fermi_velocity_1e5_m_per_s": 3.06, "resistivity_times_mean_free_path_1e-16_ohm_m2": 32.1, "lowest_plasma_frequency_eV": 2.18, "highest_plasma_frequency_eV": 2.26, "resistivity_times_mean_free_path_along_best_axis_1e-16_ohm_m2": 31.7, "resistivity_times_mean_free_path_along_worst_axis_1e-16_ohm_m2": 33.0}, "ground_state": {"method": "r²SCAN", "program": "dft", "energy_above_hull_meV_per_atom": 47, "magnetic_order": "none"}, "notes_on_the_results": {"notes": ["The plasma frequency is 2.26 eV in the ab plane and 2.18 along c, with a root mean square of 2.23. On their own k-mesh, these sums have 0.38 states per eV and atom at the Fermi level.", "The resistivity times λ is 31.7 × 10⁻¹⁶ Ω m² in the ab plane and 33.0 along c, with a harmonic mean of 32.1.", "The remaining notes are on the crystal's structure and ground state.", "Spin–orbit coupling takes the ground state's density of states at the Fermi level from 0.40 to 0.62 per eV per atom. So large a change may come from a sharp peak, and is then unreliable."]}, "run_times": {"this_property": ["r²SCAN single point with band energies (12 atoms, 242 k-points, bands at 48 k-points): 52 s on 4 vCPUs (AMD EPYC).", "r²SCAN single point with band energies, 4 runs (12 atoms, 242 k-points): from 18 s (bands at 98 k-points) to 45 s (bands at 320 k-points) on 16 vCPUs (AMD EPYC), summing to 2.3 min.", "BoltzTraP2, band interpolation and Boltzmann transport, 3 runs (12 atoms, 8 bands): from 2 s (48 irreducible k-points) to 3 s (290 irreducible k-points) on 4 vCPUs (AMD EPYC), summing to 8 s.", "Together these used 41 vCPU-minutes."]}}